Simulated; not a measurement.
{"formula": "Nb2Te2S", "space_group": "P2_1/m", "property": "plasma frequency and Fermi velocity", "method": {"name": "r²SCAN", "program": "The DFT code and BoltzTraP2 26.3.1", "known_error": "In our tests on 28 metals, its plasma frequencies missed the measured ones by 13% in the median and were mostly too high, most of all in the magnets Fe and FeSn, at 1.7 and 2.6 times the measured."}, "notes": ["BoltzTraP2 interpolated the bands from 5014 irreducible k-points. The sums over the Fermi surface are at 300 K, without spin–orbit coupling. The plasma frequency is Drude's, unscreened. All electrons are taken to have one mean free path λ, which isn't calculated. Correlations that make electrons heavier are left out."], "values": {"plasma_frequency_eV": 1.9, "rms_fermi_velocity_1e5_m_per_s": 2.94, "resistivity_times_mean_free_path_1e-16_ohm_m2": 42.2, "lowest_plasma_frequency_eV": 1.21, "highest_plasma_frequency_eV": 2.73, "resistivity_times_mean_free_path_along_best_axis_1e-16_ohm_m2": 21.6, "resistivity_times_mean_free_path_along_worst_axis_1e-16_ohm_m2": 89.7}, "structure": {"cell": {"a": 6.863, "b": 3.588, "c": 9.593, "beta": 101.96}, "sites": [["Nb", "2e", 0.1094, 0.25, 0.1152], ["Nb", "2e", 0.3274, 0.25, 0.5056], ["Te", "2e", 0.5221, 0.25, 0.2807], ["Te", "2e", 0.9742, 0.25, 0.6608], ["S", "2e", 0.7577, 0.25, 0.0083]], "relaxed_in": "r²SCAN", "starting_structure": "a calculated one, made by putting other elements into a structure from the Materials Project or the Crystallography Open Database and relaxing it with the learned potential PET-OMat"}, "ground_state": {"method": "r²SCAN", "program": "dft", "energy_above_hull_meV_per_atom": 37, "magnetic_order": "none"}, "notes_on_the_results": {"notes": ["The plasma frequency is 2.73 eV along b, 1.37 at 4° from the normal to the ab plane and 1.21 at 4° from a, with a root mean square of 1.90. On their own k-mesh, these sums have 0.37 states per eV and atom at the Fermi level.", "The resistivity times λ is 21.6 × 10⁻¹⁶ Ω m² along b, 72.6 at 6° from the normal to the ab plane and 89.7 at 6° from a, with a harmonic mean of 42.2."]}, "run_times": {"this_property": ["r²SCAN single point with band energies, 12 runs (10 atoms, 192 k-points): from 11 s (bands at 99 k-points) to 42 s (bands at 1,671 k-points) on 16 vCPUs (AMD EPYC), summing to 4.8 min.", "BoltzTraP2, band interpolation and Boltzmann transport, 4 runs (10 atoms): from 3 s (5 bands, 99 irreducible k-points) to 18 s (6 bands, 1,782 irreducible k-points) on 4 vCPUs (AMD EPYC), summing to 30 s.", "BoltzTraP2, band interpolation and Boltzmann transport (10 atoms, 6 bands, 5,014 irreducible k-points): 2.3 min on 32 vCPUs (AMD EPYC).", "Together these used 2.5 vCPU-hours."]}}